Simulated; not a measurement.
{"material": "amorphous Si₈₆Ca₁₄ oxynitride with 25% N", "nominal_atomic_percent": {"Ca": 5.28, "N": 15.58, "O": 46.73, "Si": 32.41}, "how_its_cells_were_made": "The learned potential PET-MAD-S 1.6 cooled 6 melts of about 102 atoms (starting temperature 3700 to 4200 K) at 82 to 93 K/ps, with its pressure corrected to DFT's, to 45% of their starting temperature, and then to 300 K in a few ps. VASP, in r²SCAN+rVV10 without spin, then relaxed each glass's atoms and volume at 0 K. Springs kept the hot anions from pairing. So fast a quench leaves more disorder than a real glass has, and the composition may really crystallise or unmix.", "cell": "Number 1 of 6. One cell's values scatter about the glass's.", "atoms_in_the_cell": {"Ca": 5, "N": 16, "O": 47, "Si": 33}, "structure": {"method": "A learned potential's quench, last relaxed in r²SCAN+rVV10 by our DFT code.", "cubic_cell_side_angstrom": 10.882, "positions_angstrom": {"Ca": [[6.96, 6.09, 8.2], [8.2, 4.85, 2.78], [3.69, 2.83, 7.58], [9.11, 7.87, 5.18], [3.53, 5.85, 4.87]], "N": [[2.07, 10.6, 10.37], [4.13, 0.58, 1.39], [3.47, 9.04, 8.11], [8.98, 3.4, 0.88], [4.14, 0.77, 9.38], [6.14, 8.67, 7.74], [5.87, 4.93, 3.9], [1.17, 0.36, 5.21], [0.45, 8.62, 3.9], [4.61, 6.56, 8.73], [10.45, 6.27, 6.25], [7.85, 7.88, 9.71], [0.14, 8.94, 6.69], [4.62, 7.71, 5.73], [3.86, 0.14, 3.77], [2.29, 5.51, 10.47]], "O": [[10.35, 5.07, 9.96], [8.71, 0.67, 1.38], [1.37, 4.65, 8.16], [2.17, 7.14, 6.56], [1.27, 2.41, 7.26], [6.87, 0.18, 5.26], [10.52, 1.27, 10.46], [3.56, 4.98, 2.28], [8.8, 8.69, 1.34], [10.57, 9.77, 9.38], [2.35, 2.26, 3.01], [7.51, 4.57, 9.89], [6.16, 1.46, 7.63], [10.07, 6.27, 3.49], [8.65, 6.1, 0.78], [4.76, 4.25, 9.93], [1.48, 6.86, 1.83], [4.31, 8.71, 2.0], [0.05, 1.95, 1.98], [6.57, 7.56, 1.27], [7.35, 6.9, 6.22], [2.63, 9.41, 5.52], [6.11, 4.27, 1.26], [5.89, 2.54, 5.25], [3.6, 1.13, 6.25], [9.78, 3.74, 7.34], [10.26, 0.56, 7.26], [8.59, 9.54, 7.65], [10.83, 10.12, 1.21], [1.17, 4.27, 1.68], [0.66, 7.06, 8.71], [7.24, 4.36, 6.42], [6.25, 10.32, 2.73], [4.97, 8.8, 10.32], [8.78, 10.1, 3.48], [6.29, 2.2, 10.2], [6.96, 8.71, 4.73], [6.9, 10.61, 9.47], [8.32, 2.08, 6.05], [9.33, 4.29, 4.76], [1.38, 5.98, 4.18], [2.36, 2.25, 0.42], [4.36, 6.5, 0.54], [4.86, 2.71, 2.8], [4.57, 4.48, 6.31], [1.78, 0.07, 7.83], [0.83, 4.07, 5.49]], "Si": [[0.65, 7.12, 3.24], [8.0, 7.61, 0.44], [8.98, 4.72, 10.78], [10.14, 9.92, 7.83], [0.35, 10.66, 10.59], [3.78, 1.55, 2.78], [1.44, 2.68, 1.74], [5.88, 4.17, 5.42], [5.9, 0.96, 9.19], [3.97, 5.74, 10.0], [8.7, 3.65, 6.13], [2.22, 5.47, 1.35], [4.81, 8.21, 8.77], [0.59, 7.27, 7.08], [0.92, 5.61, 9.42], [5.08, 7.91, 0.8], [3.21, 0.88, 0.03], [7.42, 9.18, 8.75], [9.69, 1.9, 0.88], [6.2, 3.77, 10.58], [0.89, 9.51, 5.2], [7.21, 10.12, 4.0], [10.79, 5.35, 4.89], [2.95, 0.2, 5.18], [6.21, 8.01, 6.09], [9.32, 10.12, 1.87], [2.9, 10.46, 8.84], [4.64, 10.22, 2.47], [3.33, 8.3, 6.56], [0.88, 0.92, 6.8], [0.5, 3.84, 7.05], [5.07, 4.3, 2.56], [6.79, 1.53, 6.1]]}}, "density": {"method": "The volume that VASP's r²SCAN+rVV10 gave after the learned potential's quench.", "known_error": "It was 4% from the measured density (root mean square) in 45 oxide glasses and dense films.", "g_per_cm3": 2.71}, "thermal_conductivity": {"method": "Calculated by the harmonic theory of Allen and Feldman, in r²SCAN+rVV10 without spin, by our plane-wave PAW DFT code. That relaxed the cell's atoms again at its volume, to 0.003 eV/Å, and found its force constants by perturbation theory, at 500 eV and Γ. They were interpolated to 4×4×4 wavevectors, with the long-ranged forces of the Born charges. A mode's diffusivity sums its couplings to the others by the heat flux, and we gave that sum's delta function a Gaussian's standard deviation of 1.5 meV, which is four spacings of the lower half of the modes. The modes have Bose–Einstein statistics, and the structure is frozen at every temperature. Anharmonicity, the long free paths of sound waves, any electrons' heat and a film's interfaces are left out.", "known_error": "It usually reads low, and it failed its check on films. For about 55 bulk oxide glasses at room temperature, it gave a median 0.8 of the measured value, and 0.65 to 1.1 for eight in ten. About a quarter of those were measured as diffusivities, which we multiplied by our own heat capacities. For 19 oxide and nitride films the median was 0.8 too, but that range was 0.5 to 1.6, and it predicted the changes between one laboratory's films no better than assuming none. In–Zn and In–Ga–Zn oxides read 0.45 to 0.75, and no oxide of Hf or Zr could be checked. Other temperatures are nearly unchecked, and the cold values can be much lower still, as Si₃N₄'s was at 100 K.", "at_300_k_w_per_m_k": 0.976, "along_x_y_and_z_at_300_k_w_per_m_k": [1.04, 0.992, 0.894], "by_temperature_w_per_m_k": {"100 K": 0.427, "150 K": 0.631, "200 K": 0.781, "250 K": 0.892, "300 K": 0.976, "400 K": 1.09, "500 K": 1.16, "600 K": 1.21}}, "dielectric_response": {"method": "Perturbation theory in r²SCAN+rVV10 by our DFT code, on a shifted 2×2×2 mesh, with the ions' part from the harmonic modes at Γ. One soft mode can dominate that part in a cell.", "known_error": "These weren't themselves checked against measurements. In 356 oxide cells both constants were a median 2% above those of a method in VASP, whose static constant erred by about 25% against measured oxides. That one was 1.6 to 1.8 times too high for five of nine films with much La or Zr, and only 0.4 to 0.6 of the four highest measured constants, those of Nb₂O₅, SrTa₂O₆, LaLuO₃ and a bismuth borate.", "electronic_dielectric_constant": 2.79, "static_dielectric_constant": 6.47, "mean_born_charges_e": {"Ca": 2.35, "N": -2.1, "O": -1.79, "Si": 3.2}}, "run_times": ["r²SCAN+rVV10 relaxation, perturbation theory with a field and Allen–Feldman sums in our DFT code (101 atoms): 429 s on 16 vCPUs (AMD EPYC)."]}